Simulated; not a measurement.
{"material": "amorphous SiO₂/largely crystalline HfO₂ with an oxide layer of 50% Po and 50% Th", "family": "dipole layers between amorphous silica and largely crystalline hafnia", "design": {"dopant": "Th", "codopant": "Po", "share": 50}, "added_cations_1e14_per_cm2": {"Po": 3.63, "Th": 3.63}, "method": "Learned potentials made this structure. NEP89 quenched the two films, and PET-MAD relaxed them, and then, with every mass set to 25 u, melted the middle of the stack at 5000 K, held it at 3200 K for 4.5 ps, cooled it to 1400 K in 9 ps and then to 100 K, and relaxed it. r²SCAN at 500 eV (PAW, Γ point, dipole correction) then relaxed it for up to 12 steps, towards 0.12 eV/Å. Atoms tagged 0 stayed where the potentials put them, and those tagged 2 moved as one body. The undoped stacks' and crystalline oxides' values were calculated beforehand in the DFT code, with the same PAW files. A threshold shift is the vacuum step of a blank, which is the same stack with a layer of HfO₂, less this stack's.", "check_against_measurements": "This method missed its check: for six elements, differences between mean shifts were 0.32 V off, where 0.25 was allowed and predicting no change gives 0.44. That supports a large change's direction, and not its size. The other quantities are unchecked. No measured shift was compared for Po. No measured shift was compared for Th.", "limits": "There is no silicon channel, gate metal or fixed charge, and the layer was put at the interface by hand. The potentials have no explicit long-range electrostatics. PET-MAD's energies favour large dipoles more than r²SCAN's do, so it probably exaggerates differences between layers. The slab's free faces can set its gap. The melt's height is fixed by an assumed volume for each oxide, which the added thickness mostly repeats.", "note": "This is one small glass. Its step scatters from glass to glass by 0.6 to 1.2 V, depending on the layer, so only the mean of many is a prediction. A state's shares are as the DFT code divides it among the atoms, and another division would give other shares.", "zero_of_the_shifts": "The blank only adds HfO₂ to HfO₂, which should shift nothing, yet its vacuum step lies 0.26 ± 0.05 V from that of the stack with no layer, for an unknown cause. So the zero of these shifts is unsure by about that much, and those from the blank were mostly more negative than the measured ones.", "threshold_shift_of_all_cells_V": {"mean": -0.834, "standard_error": 0.07, "cells": 127, "mean_from_the_stack_with_no_layer": -0.569}, "r2SCAN": {"vacuum_step_hafnia_less_silica_eV": -2.198, "slab_gap_eV": 3.337, "highest_filled_state_shares": {"Si": 0.01, "O": 0.95, "Hf": 0.0, "Th": 0.02, "Po": 0.01}, "lowest_empty_state_shares": {"Si": 0.01, "O": 0.47, "Hf": 0.12, "Th": 0.04, "Po": 0.36}, "threshold_shift_V": 0.332, "largest_force_left_eV_per_angstrom": 0.093, "dopants": {"Po": {"effective_coordination_number": 3.56, "oxygen_bond_angstrom": 2.068, "share_of_its_oxygens_on_Si": 0.33, "share_of_its_oxygens_on_Hf": 0.33}, "Th": {"effective_coordination_number": 5.48, "oxygen_bond_angstrom": 2.313, "share_of_its_oxygens_on_Si": 0.63, "share_of_its_oxygens_on_Hf": 0.21}}, "Si_O_Si_bridges": 40, "oxygens_on_one_Si": 17, "O_O_bonds": 0}, "structure_from_the_learned_potentials": {"cell_angstrom": [10.5, 10.5, 30.0], "elements": "Si O O O O Si O Si O O O O O O O O Si O O O O Si Si O Si Si Si Si O O O O O O O O O Si O O O Si Si O O O Si O Si Si Si Si O O Si O O O O O O O Si Si O O Si Si O Si O O O O O O O Hf O O O O O O Hf Hf Hf Hf Hf Hf Hf O O Hf Hf Hf Hf Hf Hf Hf Hf Hf Hf O O O O O Hf O O O Hf O O Hf O O O O O O O O O O O O O Hf O O Hf O O O O O Hf O O O O O O O O Th Po Th Th Po Th O Po O O O O O O O O Po O O O O", "tags": "000001100110010111111111100010001000000110111110011101001001010011111110221112121112121112222121111112212212211121221112221222122211222211122112111111111111111111111111", "positions_angstrom": [[9.438, 1.567, 7.584], [3.667, 6.087, 7.743], [10.252, 8.343, 5.963], [7.912, 2.169, 7.737], [0.241, 3.894, 8.865], [0.675, 6.99, 11.694], [7.694, 0.454, 11.322], [0.986, 3.529, 7.491], [6.335, 0.138, 7.498], [3.295, 3.548, 14.866], [1.299, 4.221, 16.977], [3.45, 8.221, 9.266], [4.907, 9.695, 5.606], [1.388, 2.225, 10.917], [9.073, 8.654, 8.463], [0.989, 0.351, 18.445], [10.254, 4.756, 17.212], [3.94, 7.344, 14.319], [0.802, 5.558, 10.902], [6.076, 9.612, 14.204], [5.851, 4.862, 15.488], [6.547, 6.805, 10.909], [9.011, 0.535, 12.313], [9.708, 5.555, 15.913], [10.136, 4.928, 9.936], [6.342, 1.71, 7.853], [2.511, 9.424, 8.676], [1.383, 8.343, 6.167], [9.106, 2.008, 12.933], [2.467, 2.821, 7.614], [5.47, 8.047, 7.547], [5.261, 2.635, 7.037], [6.799, 2.921, 11.65], [9.355, 0.16, 6.803], [1.267, 4.969, 6.817], [10.402, 2.577, 6.728], [9.43, 6.233, 9.203], [3.481, 10.419, 6.018], [10.253, 1.352, 8.978], [1.812, 10.357, 9.774], [5.387, 6.706, 9.782], [2.72, 5.62, 6.497], [4.91, 10.31, 13.302], [9.194, 4.018, 10.895], [6.008, 1.651, 9.506], [10.199, 6.944, 12.964], [2.272, 0.117, 14.765], [7.583, 8.795, 6.218], [6.082, 9.27, 6.683], [6.448, 1.463, 11.077], [3.007, 8.162, 13.274], [9.172, 7.726, 9.747], [2.229, 6.995, 5.733], [10.26, 0.188, 11.354], [9.071, 9.065, 6.874], [2.196, 9.582, 5.448], [1.872, 9.097, 14.102], [1.453, 8.596, 7.773], [3.56, 4.339, 5.83], [7.075, 5.305, 10.837], [3.37, 10.364, 7.658], [10.481, 8.046, 10.655], [4.518, 7.212, 8.555], [3.714, 2.834, 6.517], [8.988, 10.041, 13.614], [7.93, 4.635, 13.274], [0.292, 0.237, 16.968], [7.796, 4.191, 11.712], [1.857, 1.005, 13.387], [0.67, 0.921, 10.255], [5.297, 0.919, 12.165], [3.457, 1.497, 5.587], [0.236, 9.786, 22.526], [3.74, 2.012, 22.734], [7.44, 1.831, 15.205], [0.252, 2.937, 19.146], [1.654, 6.992, 17.074], [7.238, 0.54, 24.114], [8.881, 3.372, 20.806], [7.234, 9.786, 22.527], [1.99, 3.418, 20.923], [5.479, 5.924, 20.655], [5.148, 2.232, 16.988], [5.486, 6.946, 24.545], [7.299, 10.11, 20.336], [3.738, 0.538, 24.113], [7.196, 4.76, 20.438], [8.76, 2.214, 18.757], [2.1, 7.385, 18.97], [1.987, 8.377, 23.01], [8.987, 3.13, 23.03], [8.985, 4.504, 24.499], [1.988, 1.69, 24.55], [5.59, 7.335, 19.103], [5.487, 8.376, 23.01], [0.312, 9.898, 20.361], [2.075, 2.091, 19.291], [5.456, 2.196, 19.111], [8.915, 7.298, 19.361], [3.713, 4.832, 20.406], [3.794, 10.054, 20.47], [7.236, 5.796, 24.124], [3.736, 5.797, 24.124], [7.074, 0.906, 18.696], [8.986, 6.945, 24.545], [5.485, 9.751, 24.477], [10.124, 5.61, 18.602], [1.985, 4.504, 24.499], [5.488, 3.128, 23.031], [5.457, 8.635, 20.77], [3.969, 9.25, 12.542], [9.17, 0.616, 20.137], [0.236, 5.796, 24.123], [8.991, 8.691, 20.91], [3.735, 4.536, 22.545], [0.238, 0.54, 24.113], [3.839, 6.228, 18.82], [5.45, 3.41, 20.86], [2.192, 7.371, 12.134], [0.236, 4.538, 22.543], [5.486, 4.505, 24.498], [7.237, 4.538, 22.544], [2.11, 8.641, 20.785], [0.237, 2.015, 22.734], [8.99, 9.749, 24.478], [1.986, 6.946, 24.543], [3.656, 3.394, 18.99], [3.737, 7.26, 22.728], [0.236, 7.259, 22.726], [8.987, 8.375, 23.01], [7.351, 8.668, 18.932], [9.208, 3.521, 17.175], [1.989, 3.129, 23.03], [8.988, 1.688, 24.552], [7.236, 7.259, 22.727], [7.239, 2.014, 22.735], [5.415, 7.935, 16.937], [7.249, 6.161, 18.862], [0.137, 4.562, 20.439], [5.49, 1.689, 24.552], [1.988, 9.751, 24.478], [1.801, 5.855, 20.269], [8.989, 5.936, 20.81], [3.732, 9.785, 22.525], [1.66, 5.971, 14.578], [7.104, 3.431, 18.899], [6.086, 7.129, 12.41], [0.017, 7.487, 15.047], [2.793, 5.379, 16.054], [7.975, 10.165, 15.537], [9.138, 3.342, 14.639], [4.514, 9.866, 17.038], [6.181, 6.966, 14.58], [10.213, 9.334, 16.404], [2.158, 2.88, 12.751], [3.784, 8.806, 18.753], [2.008, 0.7, 20.727], [0.196, 8.303, 19.057], [8.092, 7.906, 15.298], [9.365, 1.014, 17.124], [1.169, 0.918, 15.757], [3.772, 0.843, 18.768], [7.748, 7.83, 10.507], [5.341, 2.93, 15.132], [2.711, 9.679, 16.294], [5.504, 0.702, 20.631], [0.606, 3.61, 13.684], [3.963, 0.466, 14.55]]}, "structure_after_r2SCAN": {"cell_angstrom": [10.5, 10.5, 30.0], "elements": "Si O O O O Si O Si O O O O O O O O Si O O O O Si Si O Si Si Si Si O O O O O O O O O Si O O O Si Si O O O Si O Si Si Si Si O O Si O O O O O O O Si Si O O Si Si O Si O O O O O O O Hf O O O O O O Hf Hf Hf Hf Hf Hf Hf O O Hf Hf Hf Hf Hf Hf Hf Hf Hf Hf O O O O O Hf O O O Hf O O Hf O O O O O O O O O O O O O Hf O O Hf O O O O O Hf O O O O O O O O Th Po Th Th Po Th O Po O O O O O O O O Po O O O O", "tags": "000001100110010111111111100010001000000110111110011101001001010011111110221112121112121112222121111112212212211121221112221222122211222211122112111111111111111111111111", "positions_angstrom": [[9.438, 1.567, 7.584], [3.667, 6.087, 7.743], [10.252, 8.343, 5.963], [7.912, 2.169, 7.737], [0.241, 3.894, 8.865], [0.754, 7.032, 11.548], [7.71, 0.459, 11.31], [0.986, 3.529, 7.491], [6.335, 0.138, 7.498], [3.414, 3.8, 14.519], [1.27, 4.422, 16.637], [3.45, 8.221, 9.266], [4.907, 9.695, 5.606], [1.365, 2.282, 10.778], [9.073, 8.654, 8.463], [1.003, 0.655, 18.129], [10.272, 5.05, 16.907], [3.934, 7.429, 14.245], [0.887, 5.567, 10.827], [6.108, 9.743, 14.134], [5.868, 5.04, 15.434], [6.581, 6.842, 10.892], [9.043, 0.535, 12.286], [9.729, 5.774, 15.581], [10.166, 4.946, 9.918], [6.342, 1.71, 7.853], [2.511, 9.424, 8.676], [1.383, 8.343, 6.167], [9.181, 2.028, 12.838], [2.467, 2.821, 7.614], [5.47, 8.047, 7.547], [5.261, 2.635, 7.037], [6.84, 2.941, 11.618], [9.355, 0.16, 6.803], [1.267, 4.969, 6.817], [10.402, 2.577, 6.728], [9.43, 6.233, 9.203], [3.481, 10.419, 6.018], [10.253, 1.352, 8.978], [1.839, 10.366, 9.777], [5.42, 6.736, 9.774], [2.72, 5.62, 6.497], [4.947, 10.381, 13.192], [9.232, 4.076, 10.916], [6.011, 1.674, 9.492], [10.177, 7.038, 12.738], [2.278, 0.265, 14.507], [7.583, 8.795, 6.218], [6.082, 9.27, 6.683], [6.49, 1.491, 11.035], [3.036, 8.226, 13.144], [9.216, 7.734, 9.728], [2.229, 6.995, 5.733], [10.297, 0.166, 11.346], [9.071, 9.065, 6.874], [2.196, 9.582, 5.448], [1.89, 9.23, 13.875], [1.453, 8.596, 7.773], [3.56, 4.339, 5.83], [7.065, 5.326, 10.847], [3.37, 10.364, 7.658], [10.604, 8.081, 10.486], [4.518, 7.212, 8.555], [3.714, 2.834, 6.517], [9.005, 10.084, 13.615], [7.924, 4.617, 13.275], [0.313, 0.518, 16.659], [7.821, 4.222, 11.699], [2.074, 1.133, 13.095], [0.685, 0.918, 10.23], [5.299, 1.005, 12.085], [3.457, 1.497, 5.587], [0.242, 10.095, 22.165], [3.746, 2.322, 22.373], [7.432, 2.011, 15.049], [0.264, 3.232, 18.843], [1.644, 7.218, 16.749], [7.245, 0.849, 23.754], [8.877, 3.67, 20.441], [7.241, 10.095, 22.167], [2.02, 3.723, 20.573], [5.49, 6.227, 20.312], [5.12, 2.392, 16.632], [5.493, 7.256, 24.185], [7.309, 10.391, 19.968], [3.744, 0.848, 23.753], [7.191, 5.06, 20.081], [8.762, 2.525, 18.47], [2.111, 7.664, 18.601], [1.993, 8.686, 22.65], [8.994, 3.44, 22.669], [8.992, 4.814, 24.139], [1.995, 1.999, 24.189], [5.594, 7.631, 18.755], [5.494, 8.686, 22.649], [0.33, 10.196, 20.02], [2.079, 2.395, 18.956], [5.455, 2.472, 18.728], [8.932, 7.594, 19.016], [3.734, 5.12, 20.042], [3.782, 10.343, 20.117], [7.243, 6.106, 23.764], [3.743, 6.106, 23.764], [7.11, 1.169, 18.293], [8.993, 7.255, 24.185], [5.492, 10.06, 24.116], [10.176, 5.936, 18.275], [1.991, 4.814, 24.138], [5.494, 3.438, 22.67], [5.493, 8.939, 20.411], [4.052, 9.285, 12.441], [9.173, 0.902, 19.802], [0.243, 6.105, 23.763], [8.978, 8.984, 20.557], [3.741, 4.846, 22.184], [0.244, 0.849, 23.753], [3.862, 6.509, 18.467], [5.441, 3.708, 20.504], [2.261, 7.454, 11.972], [0.242, 4.847, 22.183], [5.493, 4.814, 24.138], [7.244, 4.848, 22.183], [2.115, 8.944, 20.451], [0.244, 2.324, 22.374], [8.996, 10.058, 24.118], [1.992, 7.255, 24.183], [3.668, 3.68, 18.62], [3.744, 7.57, 22.368], [0.242, 7.569, 22.366], [8.994, 8.685, 22.65], [7.391, 8.981, 18.538], [9.165, 3.871, 16.969], [1.995, 3.438, 22.67], [8.994, 1.998, 24.191], [7.243, 7.569, 22.367], [7.245, 2.324, 22.375], [5.45, 8.263, 16.648], [7.26, 6.46, 18.52], [0.162, 4.877, 20.094], [5.496, 1.998, 24.192], [1.994, 10.061, 24.118], [1.822, 6.146, 19.922], [8.997, 6.229, 20.46], [3.739, 10.094, 22.165], [1.629, 6.194, 14.259], [7.079, 3.709, 18.564], [6.093, 7.199, 12.376], [-0.046, 7.751, 14.767], [2.78, 5.577, 15.684], [7.912, 10.348, 15.564], [9.325, 3.364, 14.52], [4.439, 10.166, 16.716], [6.236, 7.126, 14.543], [10.173, 9.601, 16.239], [2.24, 3.021, 12.468], [3.774, 9.076, 18.441], [2.017, 1.008, 20.398], [0.219, 8.594, 18.75], [8.121, 8.094, 15.296], [9.444, 1.4, 16.768], [1.133, 1.143, 15.384], [3.747, 1.108, 18.416], [7.821, 7.838, 10.543], [5.47, 3.172, 14.83], [2.612, 9.916, 16.086], [5.517, 0.994, 20.236], [0.732, 3.7, 13.47], [4.002, 0.542, 14.433]]}, "run_times": ["melt and quench of 2 cells with the learned potential PET-MAD, 64 runs (168 atoms): 4,283 to 6,099 s each on 4 vCPUs (AMD EPYC).", "r²SCAN relaxation, 128 runs (168 atoms): 510 to 3,477 s each on 16 vCPUs (AMD EPYC, Intel Xeon).", "HSE06 single point, 4 runs (168 atoms): 760 to 1,526 s each on 16 vCPUs (AMD EPYC, Intel Xeon)."]}